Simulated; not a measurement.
{"formula": "Ba3FeSb2O6", "space_group": "C2/m", "property": "magnetic moments under pressure", "method": {"name": "r²SCAN+U (U = 2.5 eV on Fe), from cells of slightly less and more volume with the shape and atoms relaxed, at 0 K", "program": "dft", "known_error": "In our tests of r²SCAN on three strongly magnetic metals, the net moment's fall with pressure was within 12% of the measured one in two of them, but three times too small in YFe₂, and in 29 crystals whose d ln m/d ln V was 1 or more, another meta-GGA found no magnetic order in half, and typically differed by a factor of two in the rest."}, "notes": ["The values leave out spin–orbit coupling.", "The remaining notes are on the crystal's structure and ground state.", "r²SCAN+U can choose the wrong magnetic order, or give one to a crystal that really has none.", "With a U, an order of the d orbitals can distort a crystal far more than it really does."], "caution": "The crystal's structure or ground state is in some doubt; see the notes after the results.", "values": {"log_moment_slope_with_log_volume": 0.71, "hydrostatic_bulk_modulus_GPa": 76.7}, "structure": {"cell": {"a": 10.046, "b": 5.925, "c": 7.016, "beta": 91.55}, "sites": [["Ba", "2a", 0, 0, 0], ["Ba", "4i", 0.3334, 0, 0.3593], ["Fe", "2c", 0, 0, 0.5], ["Sb", "4i", 0.332, 0, 0.8504], ["O", "4i", 0.1661, 0, 0.677], ["O", "8j", 0.0886, 0.2603, 0.3136]], "relaxed_in": "r²SCAN+U (U = 2.5 eV on Fe)", "starting_structure": "a calculated one from the Alexandria database"}, "ground_state": {"method": "r²SCAN+U", "program": "dft", "energy_above_hull_meV_per_atom": 140, "magnetic_order": "antiferromagnetic"}, "notes_on_the_results": {"notes": ["With 2% less and more volume (steps of 0.02 in ln V), and the shape and atoms relaxed, in the same magnetic order, the pressure changes by +1.62 and −1.45 GPa, which is a bulk modulus of 76.7 GPa. Each 1% of volume changes a by 0.30%, b by 0.37% and c by 0.33%, and the angles too.", "The integral of the spin density's size, which is 0.36 μB per atom, changes by −1.23% when squeezed and by +1.60% when stretched, so d ln m/d ln V is 0.71.", "The remaining notes are on the crystal's structure and ground state.", "The crystal's relaxation began in space group P-3m1 with 12 atoms in the primitive cell, and didn't keep that symmetry.", "The lowest calculated mixture of competing phases rests on the fitted energy of Fe, with which that metal's compounds are usually off by 0.1 eV for each of its atoms, and seldom by over 0.3. Alloys and other metal-rich compounds of Fe are left out in r²SCAN+U, and one of them might lower the mixture.", "The crystal comes out as a metal with its U, which suits insulators: a U favours moments, and an order of charges or orbitals that would open a gap can be missed."]}, "run_times": {"this_property": ["r²SCAN+U relaxation in a fixed cell, 9 runs (24 atoms, 252 k-points, spin-polarised): from 1.9 min (2 steps) to 6.1 min (6 steps) on 16 vCPUs (AMD EPYC), summing to 42 min."]}}